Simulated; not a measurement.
{"material": "Pnma PtSi(100) on Cmce Ga(111)", "family": "joints between two conductors", "design": {"substrate": "Ga", "film": "PtSi", "fit": 1}, "method": "One abrupt interface between two stoichiometric slabs in vacuum, at 0 K, with the film strained to the substrate. Indices are on the axes of each space group's standard setting. Each crystal was relaxed beforehand in r²SCAN+rVV10 in VASP. The learned potential PET-MAD ranked its faces and endings, and with D3 chose the arrangement, and but for magnetic metals and some other magnets set the film's thinning and inner displacements and each slab's far face, which DFT holds as they are. r²SCAN+rVV10 in our DFT code (PAW, 480 eV, dipole correction) relaxed up to 6 Å on each side of the interface, and the same atoms of each slab alone, for up to three pairs of endings. The values are those of the pair with the highest work of separation less the cost of its two cuts, which is the potential's less what the bare slabs gain in DFT.", "check_against_measurements": {"summary": "The works were compared with published values for 30 pairs. The 6 pairs of solid elements, whose values rest on estimated surface energies, were 0.27 J/m² off (root mean square), but the 24 of a metal on a carbide, nitride or boride, mostly measured as liquid drops and then raised by 28% (the median by which the solid metals' calculated surface energies exceed their liquids' measured surface tensions), were 1.3 J/m² too high on average, and their differences hardly beat predicting none (1.15 against 1.26 J/m²). The work functions of 41 faces, nearly all of elements, were 0.31 eV off, and 0.11 eV too low on average. Works between other compounds, and the distance, are unchecked. About a fifth of the library was added after this comparison: most of its magnets, ordered alloys and semimetals, every crystal of over 24 atoms, and those with Pr, Nd or a noble gas.", "properties": {"work of separation": {"bar": "missed, with an error in a change of 1.18 J/m², against a bar of 0.45 and 1.44 for predicting no change", "least_change_taken_as_resolved": "1.45 J/m²"}, "contact potential": {"bar": "missed, with an error in a change of 0.41 eV, against a bar of 0.30 and 0.82 for predicting no change", "least_change_taken_as_resolved": "0.45 eV"}}}, "warnings": ["Nothing tests how far the two crystals would react in time, or whether this interface could be grown. Other faces, endings or oxygen contents can give very different values."], "caution": "Some of these results are doubtful; see the notes after them.", "substrate": {"formula": "Ga", "space_group": "Cmce", "lattice_lengths_A": [4.465, 7.564, 4.483], "face": "(111)", "cells_in_the_ending": 1, "outer_planes_before_relaxing": "Ga, Ga at 0.5 Å, Ga at 0.9 Å, Ga at 1.4 Å", "bare_work_function_eV": 4.31}, "film": {"formula": "PtSi", "space_group": "Pnma", "lattice_lengths_A": [5.611, 3.606, 5.932], "face": "(100)", "cells_in_the_ending": 1, "outer_planes_before_relaxing": "Si, Pt₂ at 1.0 Å, Si at 2.0 Å, Si at 2.8 Å", "on_the_relaxed_bare_face": "each element's outermost atom lies at a depth of 0.0 Å for Si and 0.8 Å for Pt", "note": "The lattice lengths are the unstrained crystal's, and the bare levels the strained film's.", "bare_work_function_eV": 5.12}, "fit": "6 cells of PtSi(100) on 5 of Ga(111), with [001] along [31-4], in 129.7 Å² and 200 atoms; the film is strained by +1.7% and −0.6% in the plane and −0.5% along its normal", "values": {"work_of_separation_J_per_m2": 2.26, "shortest_distance_across_A": 2.4, "contact_potential_eV": 0.81}, "standard_errors": {}, "definitions": {"work_of_separation_J_per_m2": "The energy to part the interface into two relaxed slabs, with the film still strained.", "shortest_distance_across_A": "The shortest distance between an atom of the substrate and one of the film.", "contact_potential_eV": "The film's work function less the substrate's, on the bare faces that join."}, "search": ["the learned potential PET-MAD, with D3's dispersion, relaxed 32 placings, and has a work of separation of 2.29 J/m² for this one", "Ga ends, before relaxing and in one cell of its face, in Ga, Ga at 0.5 Å, Ga at 0.9 Å, Ga at 1.4 Å", "PtSi ends, before relaxing and in one cell of its face, in Si, Pt₂ at 1.0 Å, Si at 2.0 Å, Si at 2.8 Å"], "other_endings": [], "bonding": "shortest distance across 2.40 Å (Si–Ga, the film's atom first); contacts within 1.17 times their covalent radii and 0.7 Å of both atoms' shortest: Si–Ga 7.7 per nm² at 2.40–2.71 Å, Pt–Ga 10.8 per nm² at 2.46–2.97 Å", "structure": {"cell_A": [[0.147, 11.812, 0.0], [-10.905, 5.906, 0.0], [0.0, 0.0, 38.4]], "symbols": "Ga Ga Ga Ga Ga Ga Ga Ga Ga Ga Ga Ga Ga Ga Ga Ga Ga Ga Ga Ga Ga Ga Ga Ga Ga Ga Ga Ga Ga Ga Ga Ga Ga Ga Ga Ga Ga Ga Ga Ga Ga Ga Ga Ga Ga Ga Ga Ga Ga Ga Ga Ga Ga Ga Ga Ga Ga Ga Ga Ga Ga Ga Ga Ga Ga Ga Ga Ga Ga Ga Ga Ga Ga Ga Ga Ga Ga Ga Ga Ga Si Pt Pt Si Si Pt Pt Si Si Pt Pt Si Si Pt Pt Si Si Pt Pt Si Si Pt Pt Si Si Pt Pt Si Si Pt Pt Si Si Pt Pt Si Si Pt Pt Si Si Pt Pt Si Si Pt Pt Si Si Pt Pt Si Si Pt Pt Si Si Pt Pt Si Si Pt Pt Si Si Pt Pt Si Si Pt Pt Si Si Pt Pt Si Si Pt Pt Si Si Pt Pt Si Si Pt Pt Si Si Pt Pt Si Si Pt Pt Si Si Pt Pt Si Si Pt Pt Si Si Pt Pt Si Si Pt Pt Si Si Pt Pt Si Si Pt Pt Si", "substrate_atoms": 80, "positions_from_the_learned_potential_A": [[-6.52, 10.48, 7.1], [-3.09, 8.03, 7.32], [-5.32, 6.87, 7.47], [-4.37, 10.15, 8.23], [-4.21, 7.95, 9.79], [-7.45, 11.5, 10.06], [-5.41, 10.21, 10.67], [-6.51, 7.78, 11.11], [-4.15, 11.47, 12.61], [-5.21, 9.04, 13.14], [-3.14, 7.74, 13.57], [-6.48, 11.19, 13.98], [-6.31, 9.0, 15.64], [-3.17, 6.73, 16.06], [-7.66, 11.13, 16.45], [-4.4, 8.69, 17.35], [-8.64, 16.39, 7.1], [-5.22, 13.94, 7.32], [-7.44, 12.77, 7.47], [-6.64, 4.24, 8.23], [-6.33, 13.86, 9.79], [-9.72, 5.59, 10.06], [-7.68, 4.31, 10.67], [-8.63, 13.68, 11.11], [-6.37, 5.53, 12.63], [-7.47, 14.96, 13.19], [-5.43, 13.64, 13.56], [-8.68, 5.42, 13.92], [-8.74, 14.99, 15.64], [-5.4, 12.53, 15.97], [-9.94, 5.48, 16.13], [-6.82, 15.03, 17.22], [-0.01, 4.57, 7.1], [-7.48, 8.03, 7.32], [-9.71, 6.87, 7.47], [-8.76, 10.15, 8.23], [-8.6, 7.95, 9.79], [-0.94, 5.59, 10.06], [-9.8, 10.21, 10.67], [0.01, 1.87, 11.11], [-8.54, 11.43, 12.63], [-9.67, 9.01, 13.18], [-7.52, 7.8, 13.55], [0.04, 5.25, 14.05], [-10.78, 8.81, 15.66], [-7.56, 6.7, 16.07], [-0.93, 5.18, 16.54], [-8.71, 8.76, 17.16], [-2.13, 10.48, 7.1], [-9.61, 13.94, 7.32], [-0.93, 6.87, 7.47], [0.02, 10.15, 8.23], [-10.73, 13.86, 9.79], [-3.06, 11.5, 10.06], [-1.02, 10.21, 10.67], [-2.12, 7.78, 11.11], [-10.64, 17.38, 12.6], [-0.88, 9.08, 13.13], [-9.78, 13.63, 13.54], [-2.09, 11.23, 13.95], [-2.01, 9.04, 15.62], [-9.64, 12.57, 15.92], [-3.49, 11.04, 16.36], [-0.13, 9.11, 17.29], [-4.4, 4.57, 7.1], [-0.97, 2.12, 7.32], [-3.05, 12.77, 7.47], [-2.25, 4.24, 8.23], [-2.09, 2.04, 9.79], [-5.33, 5.59, 10.06], [-3.29, 4.31, 10.67], [-4.24, 13.68, 11.11], [-1.97, 5.51, 12.63], [-3.22, 3.11, 13.18], [-1.13, 1.85, 13.54], [-4.27, 5.34, 13.94], [-4.39, 3.0, 15.67], [-1.12, 12.43, 15.99], [-5.38, 5.26, 16.25], [-2.26, 2.86, 16.98], [-7.84, 12.96, 31.3], [-9.67, 14.24, 30.5], [-7.94, 4.81, 30.4], [-9.77, 6.05, 29.57], [-7.84, 14.87, 28.73], [-9.68, 13.52, 27.68], [-7.94, 5.34, 27.59], [-9.63, 15.83, 26.73], [-7.83, 12.93, 25.86], [-9.65, 14.23, 24.9], [-7.95, 4.71, 24.85], [-9.77, 6.02, 23.88], [-7.83, 14.88, 23.06], [-9.65, 13.58, 22.14], [-7.93, 5.39, 22.11], [-9.61, 15.87, 21.1], [-7.89, 12.88, 20.16], [-9.74, 14.19, 19.35], [-7.89, 4.68, 19.31], [-9.7, 5.99, 18.45], [-7.92, 7.06, 31.3], [-9.74, 8.33, 30.5], [-7.87, 10.72, 30.4], [-9.7, 11.96, 29.57], [-7.91, 8.96, 28.73], [-9.76, 7.61, 27.68], [-7.86, 11.25, 27.59], [-9.7, 9.92, 26.73], [-7.9, 7.02, 25.86], [-9.72, 8.33, 24.9], [-7.87, 10.61, 24.85], [-9.69, 11.92, 23.88], [-7.9, 9.02, 23.04], [-9.76, 7.7, 22.16], [-7.85, 11.3, 21.99], [-9.71, 10.0, 21.06], [-7.88, 6.99, 20.27], [-9.68, 8.27, 19.4], [-7.94, 10.63, 19.05], [-9.79, 12.0, 18.31], [-0.67, 1.15, 31.3], [-2.49, 2.42, 30.5], [-0.62, 4.81, 30.4], [-2.45, 6.05, 29.57], [-0.67, 3.05, 28.73], [-2.51, 1.71, 27.68], [-0.62, 5.34, 27.59], [-2.46, 4.01, 26.73], [-0.66, 1.11, 25.86], [-2.48, 2.42, 24.9], [-0.63, 4.71, 24.85], [-2.45, 6.02, 23.88], [-0.66, 3.1, 23.06], [-2.5, 1.78, 22.14], [-0.62, 5.4, 22.04], [-2.47, 4.09, 21.08], [-0.63, 1.11, 20.26], [-2.46, 2.4, 19.39], [-0.66, 4.73, 19.17], [-2.54, 6.03, 18.38], [-0.6, 7.06, 31.3], [-2.42, 8.33, 30.5], [-0.55, 10.72, 30.4], [-2.38, 11.96, 29.57], [-0.59, 8.96, 28.73], [-2.44, 7.61, 27.68], [-0.55, 11.25, 27.59], [-2.38, 9.92, 26.73], [-0.58, 7.02, 25.86], [-2.4, 8.33, 24.9], [-0.56, 10.61, 24.85], [-2.37, 11.92, 23.88], [-0.58, 8.98, 23.05], [-2.42, 7.67, 22.13], [-0.53, 11.3, 22.1], [-2.37, 9.97, 21.06], [-0.66, 6.98, 20.2], [-2.48, 8.27, 19.31], [-0.54, 10.62, 19.32], [-2.24, 11.99, 18.35], [-4.18, 12.96, 31.3], [-6.01, 14.24, 30.5], [-4.28, 4.81, 30.4], [-6.11, 6.05, 29.57], [-4.33, 3.05, 28.73], [-6.02, 13.52, 27.68], [-4.28, 5.34, 27.59], [-6.12, 4.01, 26.73], [-4.17, 12.93, 25.86], [-5.99, 14.23, 24.9], [-4.29, 4.71, 24.85], [-6.11, 6.02, 23.88], [-4.31, 3.09, 23.07], [-6.0, 13.57, 22.15], [-4.27, 5.4, 22.09], [-6.09, 4.05, 21.13], [-4.15, 12.89, 20.18], [-6.02, 14.17, 19.4], [-4.33, 4.73, 19.24], [-6.17, 6.07, 18.4], [-4.26, 7.06, 31.3], [-6.08, 8.33, 30.5], [-4.21, 10.72, 30.4], [-6.04, 11.96, 29.57], [-4.25, 8.96, 28.73], [-6.1, 7.61, 27.68], [-4.2, 11.25, 27.59], [-6.04, 9.92, 26.73], [-4.24, 7.02, 25.86], [-6.06, 8.33, 24.9], [-4.21, 10.61, 24.85], [-6.03, 11.92, 23.88], [-4.24, 9.01, 23.04], [-6.09, 7.69, 22.14], [-4.18, 11.3, 22.02], [-6.03, 10.0, 21.04], [-4.28, 6.98, 20.25], [-6.05, 8.3, 19.35], [-4.19, 10.64, 19.12], [-6.03, 11.98, 18.35]], "relaxed_positions_A": [[-6.52, 10.48, 7.1], [-3.09, 8.03, 7.32], [-5.32, 6.87, 7.47], [-4.37, 10.15, 8.23], [-4.21, 7.95, 9.79], [-7.45, 11.5, 10.06], [-5.41, 10.21, 10.67], [-6.51, 7.78, 11.11], [-4.12, 11.46, 12.6], [-5.21, 9.09, 13.15], [-3.18, 7.72, 13.53], [-6.49, 11.22, 14.01], [-6.24, 9.04, 15.65], [-3.13, 6.81, 16.03], [-7.68, 11.11, 16.49], [-4.4, 8.75, 17.46], [-8.64, 16.39, 7.1], [-5.22, 13.94, 7.32], [-7.44, 12.77, 7.47], [-6.64, 4.24, 8.23], [-6.33, 13.86, 9.79], [-9.72, 5.59, 10.06], [-7.68, 4.31, 10.67], [-8.63, 13.68, 11.11], [-6.34, 5.5, 12.65], [-7.47, 14.99, 13.2], [-5.43, 13.64, 13.52], [-8.66, 5.42, 14.03], [-8.71, 14.98, 15.64], [-5.41, 12.5, 16.0], [-10.0, 5.46, 16.17], [-6.93, 15.13, 17.35], [-0.01, 4.57, 7.1], [-7.48, 8.03, 7.32], [-9.71, 6.87, 7.47], [-8.76, 10.15, 8.23], [-8.6, 7.95, 9.79], [-0.94, 5.59, 10.06], [-9.8, 10.21, 10.67], [0.01, 1.87, 11.11], [-8.52, 11.42, 12.62], [-9.64, 9.04, 13.19], [-7.52, 7.76, 13.55], [0.04, 5.28, 14.06], [-10.75, 8.82, 15.66], [-7.52, 6.72, 16.12], [-0.94, 5.2, 16.58], [-8.73, 8.75, 17.23], [-2.13, 10.48, 7.1], [-9.61, 13.94, 7.32], [-0.93, 6.87, 7.47], [0.02, 10.15, 8.23], [-10.73, 13.86, 9.79], [-3.06, 11.5, 10.06], [-1.02, 10.21, 10.67], [-2.12, 7.78, 11.11], [-10.59, 17.35, 12.63], [-0.89, 9.11, 13.16], [-9.79, 13.62, 13.51], [-2.1, 11.27, 13.99], [-1.94, 9.08, 15.65], [-9.65, 12.57, 15.95], [-3.48, 11.04, 16.39], [-0.1, 9.15, 17.37], [-4.4, 4.57, 7.1], [-0.97, 2.12, 7.32], [-3.05, 12.77, 7.47], [-2.25, 4.24, 8.23], [-2.09, 2.04, 9.79], [-5.33, 5.59, 10.06], [-3.29, 4.31, 10.67], [-4.24, 13.68, 11.11], [-1.98, 5.48, 12.65], [-3.18, 3.13, 13.2], [-1.1, 1.84, 13.5], [-4.3, 5.31, 14.08], [-4.32, 2.89, 15.64], [-1.14, 12.48, 16.0], [-5.06, 5.09, 16.59], [-2.22, 2.88, 17.03], [-7.88, 13.01, 31.35], [-9.7, 14.28, 30.56], [-7.98, 4.85, 30.46], [-9.81, 6.09, 29.63], [-7.87, 14.91, 28.79], [-9.72, 13.56, 27.74], [-7.98, 5.38, 27.65], [-9.66, 15.87, 26.78], [-7.87, 12.97, 25.92], [-9.69, 14.28, 24.96], [-7.98, 4.75, 24.9], [-9.8, 6.06, 23.94], [-7.87, 14.93, 23.12], [-9.7, 13.63, 22.22], [-7.94, 5.45, 22.19], [-9.63, 15.94, 21.16], [-7.91, 12.92, 20.22], [-9.77, 14.23, 19.44], [-7.92, 4.75, 19.41], [-9.72, 6.04, 18.49], [-7.95, 7.1, 31.35], [-9.78, 8.37, 30.56], [-7.91, 10.76, 30.46], [-9.73, 12.0, 29.63], [-7.95, 9.0, 28.79], [-9.79, 7.66, 27.74], [-7.9, 11.29, 27.65], [-9.74, 9.96, 26.78], [-7.94, 7.06, 25.92], [-9.76, 8.37, 24.96], [-7.91, 10.66, 24.9], [-9.73, 11.96, 23.94], [-7.93, 9.07, 23.1], [-9.77, 7.75, 22.23], [-7.89, 11.36, 22.06], [-9.73, 10.06, 21.09], [-7.91, 7.06, 20.36], [-9.72, 8.3, 19.47], [-7.99, 10.68, 19.12], [-9.83, 12.05, 18.35], [-0.71, 1.19, 31.35], [-2.53, 2.47, 30.56], [-0.66, 4.85, 30.46], [-2.49, 6.09, 29.63], [-0.7, 3.1, 28.79], [-2.55, 1.75, 27.74], [-0.66, 5.38, 27.65], [-2.49, 4.06, 26.78], [-0.69, 1.16, 25.92], [-2.51, 2.47, 24.96], [-0.67, 4.75, 24.9], [-2.48, 6.06, 23.94], [-0.7, 3.15, 23.1], [-2.52, 1.83, 22.21], [-0.64, 5.45, 22.09], [-2.49, 4.14, 21.11], [-0.68, 1.15, 20.3], [-2.5, 2.43, 19.44], [-0.75, 4.8, 19.2], [-2.61, 6.14, 18.38], [-0.63, 7.1, 31.35], [-2.46, 8.37, 30.56], [-0.59, 10.76, 30.46], [-2.41, 12.0, 29.63], [-0.63, 9.0, 28.79], [-2.47, 7.66, 27.74], [-0.58, 11.29, 27.65], [-2.42, 9.96, 26.78], [-0.62, 7.06, 25.92], [-2.44, 8.37, 24.96], [-0.59, 10.66, 24.9], [-2.41, 11.96, 23.94], [-0.62, 9.04, 23.11], [-2.44, 7.73, 22.21], [-0.55, 11.36, 22.17], [-2.4, 10.05, 21.12], [-0.68, 7.04, 20.27], [-2.51, 8.32, 19.42], [-0.57, 10.66, 19.39], [-2.3, 12.0, 18.4], [-4.22, 13.01, 31.35], [-6.04, 14.28, 30.56], [-4.32, 4.85, 30.46], [-6.15, 6.09, 29.63], [-4.36, 3.1, 28.79], [-6.06, 13.56, 27.74], [-4.32, 5.38, 27.65], [-6.15, 4.06, 26.78], [-4.21, 12.97, 25.92], [-6.03, 14.28, 24.96], [-4.33, 4.75, 24.9], [-6.14, 6.06, 23.94], [-4.35, 3.13, 23.11], [-6.04, 13.63, 22.23], [-4.28, 5.45, 22.12], [-6.12, 4.12, 21.18], [-4.19, 12.96, 20.24], [-6.07, 14.21, 19.47], [-4.42, 4.81, 19.2], [-6.31, 6.19, 18.38], [-4.29, 7.1, 31.35], [-6.12, 8.37, 30.56], [-4.25, 10.76, 30.46], [-6.07, 12.0, 29.63], [-4.29, 9.0, 28.79], [-6.13, 7.66, 27.74], [-4.24, 11.29, 27.65], [-6.08, 9.96, 26.78], [-4.28, 7.06, 25.92], [-6.1, 8.37, 24.96], [-4.25, 10.66, 24.9], [-6.07, 11.96, 23.94], [-4.27, 9.06, 23.1], [-6.11, 7.74, 22.22], [-4.22, 11.37, 22.1], [-6.05, 10.08, 21.09], [-4.3, 7.01, 20.32], [-6.06, 8.34, 19.44], [-4.25, 10.69, 19.24], [-6.06, 12.03, 18.39]], "largest_force_eV_per_A": 0.071}, "notes_on_the_results": {"warnings": ["The crystals have begun to react or mix, and the values include that. These atoms have lost at least half of their shortest bonds to their own crystal, and are bonded to the other: 1 Ga of Ga (from Ga to Pt)."]}, "run_times": ["structure search with the learned potential PET-MAD and D3 (200 atoms): 241 s on 16 vCPUs (AMD EPYC).", "r²SCAN+rVV10 relaxation of a slab in our DFT code, 3 runs (80 to 200 atoms): 123 to 802 s each on 16 vCPUs (AMD EPYC, Intel Xeon).", "r²SCAN+rVV10 single point of a slab in our DFT code (200 atoms): 302 s on 60 vCPUs (AMD EPYC).", "r²SCAN+rVV10 single point of a slab in our DFT code, 2 runs (80 to 120 atoms): 210 to 217 s each on 16 vCPUs (Intel Xeon)."]}